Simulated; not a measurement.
{"formula": "CaCu2Ge2", "space_group": "I4/mmm", "property": "electron–phonon coupling and superconductivity", "method": {"name": "Harmonic phonons and their coupling to the electrons by linear response in r²SCAN, without spin–orbit coupling, and then the isotropic Eliashberg equations, with an assumed μ* of 0.13, the conventional value (arXiv:cond-mat/9604124), which we take at the phonons' root mean square energy", "program": "dft", "known_error": "In our tests on 39 superconductors it gave 0.3 to 5.5 times the measured transition temperature, and typically 1.3 times, on 20 its λ was typically 1.5 times the value inferred from experiment, and a few metals that hardly superconduct, or don't, got transitions of up to 12 K."}, "notes": ["The mesh of phonons stands for a supercell 12 Å wide. The electrons' smearing of 0.4 eV, with which the phonons were calculated, can hide a weak charge-density wave. For the sums over the Fermi surface, the phonons and their coupling were interpolated onto a much denser mesh.", "A transition temperature of zero means that none was found down to 0.1 K."], "structure": {"cell": {"a": 4.114, "c": 10.178}, "sites": [["Ca", "2a", 0, 0, 0], ["Cu", "4d", 0, 0.5, 0.25], ["Ge", "4e", 0, 0, 0.3779]], "relaxed_in": "r²SCAN", "starting_structure": "a calculated one from the Materials Project"}, "values": {"electron_phonon_coupling_lambda": 0.31, "lambda_by_the_element_that_moves": {"Ca": 0.04, "Cu": 0.13, "Ge": 0.13}, "three_lowest_branches_share_of_lambda_percent": 36, "most_strongly_coupled_share_of_the_zone_that_gives_half_of_lambda_percent": 45, "superconducting_temperature_K": 0.0, "superconducting_temperature_at_other_mu_star_K": {"0.10": 0, "0.16": 0}, "superconducting_temperature_anisotropic_K": 0.0, "sommerfeld_coefficient_with_phonon_enhancement_mJ_per_K2_per_mol_of_formula_units": 4.5, "states_of_both_spins_at_fermi_level_per_eV_per_atom": 0.29, "plasma_energy_eV": 6.0, "root_mean_square_fermi_speed_1e6_m_per_s": 0.9, "coupling_weighted_logarithmic_mean_phonon_energy_meV": 15, "coupling_weighted_root_mean_square_phonon_energy_meV": 18, "lambda_times_mean_square_phonon_energy_meV2": 100, "phonon_energy_below_which_half_of_lambda_lies_meV": 16, "highest_phonon_energy_meV": 30}, "ground_state": {"method": "r²SCAN", "program": "dft", "energy_above_hull_meV_per_atom": 0, "magnetic_order": "none"}, "notes_on_the_results": {"notes": ["With an eighth of the points on the mesh for the Fermi surface, λ comes out within 1%. The full mesh's density of states is within 3% of the converged one. The phonons' own mesh wasn't refined. At q = (0.5, 0, 0.5) in the reciprocal axes of the cell that is given, where a distortion would double the primitive cell, the phonons are merely interpolated, so an instability there could be missed."]}, "run_times": {"this_property": ["r²SCAN single point, 2 runs (5 atoms): 5 s (128 k-points) and 10 s (1,125 k-points) on 4 vCPUs (AMD EPYC).", "r²SCAN relaxation (5 atoms, 512 k-points, 5 steps): 13 s on 4 vCPUs (AMD EPYC).", "r²SCAN relaxation (5 atoms, 1,125 k-points, 5 steps): 9 s on 16 vCPUs (AMD EPYC).", "r²SCAN DFPT electron–phonon coupling with its ground state, Boltzmann resistivity and Eliashberg equations (5 atoms, 432 k-points, 16-point q-mesh, 8,192-point fine k- and q-mesh): 33 min on 16 vCPUs (AMD EPYC).", "Together these used 8.9 vCPU-hours."]}}